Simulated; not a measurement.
{"formula": "HgGa2Se4", "space_group": "I-4", "property": "an insulator's gap by self-consistent GW, with excitons in the screening", "method": {"name": "QSGW with the vertex, starting from the crystal as relaxed in r²SCAN+rVV10", "program": "VASP 6.6.1; our DFT code", "as_run": ["QSGW with the vertex, by VASP on top of our DFT code's G₀W₀, on the structure that r²SCAN+rVV10 relaxed in our DFT code, without spin–orbit coupling or phonons. Starting from HSE06, the levels and orbitals are iterated in both G and the screening, first plainly and then with the attraction between electrons and holes in the screening."], "by_quantity": ["band gap, least direct gap: QSGW with the vertex"], "in_general": "Quasiparticle self-consistent GW, with a vertex that adds the attraction between electrons and holes to its screening, and so removes most of plain QSGW's excess. A like method missed measured gaps by 0.3 eV on average over 101 crystals (Großmann and colleagues, 2025). Spin–orbit coupling and phonons, which both narrow gaps, are left out. Our DFT code calculates the first step and VASP the further cycles. Our own scripts extrapolate the first step in plane waves and k-points, add the cycles' change, corrected for their coarse mesh, and interpolate onto denser bands.", "caveats": ["The vertex's step is from 8 k-points, with 31 filled bands and 40 empty ones. The numerical error is about ±0.13 eV, its largest part from the vertex's bands and cycles."]}, "notes": ["QSGW with the vertex, by VASP on top of our DFT code's G₀W₀, on the structure that r²SCAN+rVV10 relaxed in our DFT code, without spin–orbit coupling or phonons. Starting from HSE06, the levels and orbitals are iterated in both G and the screening, first plainly and then with the attraction between electrons and holes in the screening.", "The attraction between electrons and holes makes the electrons screen more strongly, and that is what narrows the gap."], "structure": {"cell": {"a": 5.756, "c": 10.782}, "sites": [["Hg", "2a", 0, 0, 0], ["Ga", "2b", 0, 0, 0.5], ["Ga", "2c", 0, 0.5, 0.25], ["Se", "8g", 0.2227, 0.24, 0.64]], "relaxed_in": "r²SCAN+rVV10", "starting_structure": "a calculated one from the Materials Project"}, "values": {"band_gap_by_QSGW_with_the_vertex_in_eV": 2.26, "least_direct_gap_by_QSGW_with_the_vertex_in_eV": 2.26}, "notes_on_the_results": {"notes": ["Band gap by QSGW with the vertex: 2.26 eV, direct, at Γ.", "Between the two edge states HSE06 gives a gap of 1.90 eV, one step of GW from it gives 2.32, QSGW gives 2.48 and QSGW with the vertex gives 2.26.", "Spin–orbit coupling narrows r²SCAN's gap by 0.12 eV, which isn't included."], "on_the_method": {"uncertainty_of_the_calculation": {"band gap": "0.13 eV"}}}, "run_times": {"this_calculation": ["Our DFT code, G₀W₀@HSE06 quasiparticle energies with their ground state, 2 runs (7 atoms, 461 bands, 100 eV screening cutoff): 22 s (32 k-points) and 35 s (4×4×4 k-mesh) on 16 vCPUs (AMD EPYC).", "Our DFT code, G₀W₀@r²SCAN quasiparticle energies with their ground state, 4 runs (7 atoms, 4 k-points): from 9 s (461 bands, 100 eV screening cutoff) to 70 s (1,763 bands, 260 eV screening cutoff) on 4 vCPUs (Intel Xeon), summing to 2.1 min.", "Our DFT code, r²SCAN+rVV10 single point with band energies (7 atoms, 4×4×4 k-mesh, bands at 11 k-points): 9 s on 4 vCPUs (Intel Xeon).", "Our DFT code, r²SCAN single point, 2 runs (7 atoms): 8 s (4×4×4 k-mesh) and 13 s (245 k-points) on 4 vCPUs (Intel Xeon).", "Our DFT code, r²SCAN single point with band energies, 2 runs (7 atoms, 4×4×4 k-mesh): 7 s (bands at 3 k-points) and 16 s (bands at 62 k-points) on 4 vCPUs (Intel Xeon).", "Our DFT code, r²SCAN+SOC single point with band energies (7 atoms, 4×4×4 k-mesh, with a search for the band edges over many further k-points): 8 s on 16 vCPUs (AMD EPYC)."]}}